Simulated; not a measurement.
{"formula": "CuAsO4", "space_group": "C2/m", "property": "point defect", "of": {"defect": "O vacancy", "site": ["O", "4i", 0.1514, 0, 0.586]}, "method": {"name": "DD-RSH-CAM supercell at one k-point, with the atoms held where r²SCAN+rVV10 left them after a search in PBEsol, and corrected for its size", "program": "VASP 6.6.1, with our DFT code for the band gap and the permittivities, and pydefect 0.10.1 for the correction", "known_error": "Seven anion vacancies' levels were 0.2 eV from measured ones on average."}, "notes": ["The remaining notes are on the crystal's structure and ground state.", "In our tests on oxides and fluorides of Cu or Ag that is beyond divalent, the gap in r²SCAN+rVV10 was typically 45 to 65% narrower than HSE06's, which may itself be too wide."], "caution": "Some of these results are doubtful; see the notes after them.", "structure": {"cell": {"a": 9.242, "b": 2.711, "c": 5.917, "beta": 122.2}, "sites": [["Cu", "2a", 0, 0, 0], ["As", "2d", 0, 0.5, 0.5], ["O", "4i", 0.1514, 0, 0.586], ["O", "4i", 0.4394, 0, 0.1384]], "relaxed_in": "r²SCAN+rVV10", "starting_structure": "a calculated one from the Alexandria database"}, "values": {"stable_charges": null, "transition_levels": null}, "ground_state": {"method": "r²SCAN+rVV10", "program": "our DFT code", "energy_above_hull_meV_per_atom": 95, "magnetic_order": "none"}, "notes_on_the_results": {"notes": ["Charges from +2 to 0 were calculated, in a supercell of 72 atoms whose images lie 9.6 Å apart. There, at one mean-value k-point, away from Γ, VASP relaxed six defect structures with PBEsol, and then, with r²SCAN+rVV10, the best at each charge that the defect held. A relaxation stops, often at its first step in the second functional, once it is predicted to gain under 4 meV more in the first or 8 meV in the second, and that gain is counted. One that runs out of steps may have up to 50 meV left. The size correction (after Kumagai and Oba) uses a static permittivity of 4.5 to 18.0 by axis. Of two sites it is on the one that is lowest at a charge of +2, by 0.46 eV in PBEsol. Its other charges were started only there, and on another site its levels may differ.", "VASP then ran DD-RSH-CAM on three of the defect's structures and on the perfect cell, with the atoms held. Those are the states that were stable in r²SCAN or might become so, and the hybrid hasn't tested any other charge. The valence-band top is the perfect cell's highest level, moved by r²SCAN's step from its k-point to the true top, and the gap of 3.3 eV is DD-RSH-CAM's by our DFT code. DD-RSH-CAM's share of exact exchange falls from 100% at short range to 14% at long range, which is the inverse of the crystal's electronic permittivity, and is half way between at 0.3 Å. In our tests DD-RSH-CAM gives Cu₂O its measured gap, but makes those of CuCl, CuBr and CuI 0.5 to 0.8 eV too wide.", "Its levels in DD-RSH-CAM aren't settled, since not every run finished soundly.", "Counting from the valence-band top, the study from r²SCAN+rVV10's energies, in HSE06's gap of 2.1 eV, has (+2/+1) at 1.01 eV; (+1/0) not settled. That puts (+2/+1) 1.14 eV below HSE06's conduction-band bottom. Not all of that study's levels are settled.", "These further numbers aren't settled. By DD-RSH-CAM's own states, at +2 and +1, the charge is +1 throughout the gap.", "The remaining notes are on the crystal's structure and ground state.", "Another structure of this formula, one built by analogy with a form of AuAsO₄, in space group C2/c, lies 16 meV per atom below the crystal."]}, "run_times": {"this_property": ["Our DFT code, r²SCAN DFPT permittivity and Born charges with their ground state (6 atoms, 400 k-points, further k-points of its own for the field's response): 12 s on 16 vCPUs (AMD EPYC).", "Our DFT code, RPA@r²SCAN dielectric matrix at one q-point with its ground state (6 atoms, 9 k-points, 563 empty bands, 150 eV screening cutoff): 11 s on 4 vCPUs (Intel Xeon).", "Our DFT code, DD-RSH-CAM single point (6 atoms, 240 k-points): 47 s on 16 vCPUs (Intel Xeon).", "Our DFT code, DD-RSH-CAM's screened stand-in single point with band energies, 2 runs (6 atoms, 240 k-points): 40 s (bands at 1 k-point) and 57 s (bands at 5 k-points) on 16 vCPUs.", "Our DFT code, r²SCAN single point, 2 runs (6 atoms): 6 s (144 k-points) and 8 s (675 k-points) on 4 vCPUs (AMD EPYC).", "Our DFT code, r²SCAN single point with band energies, 3 runs (6 atoms, 400 k-points): from 7 s (bands at 33 k-points) to 16 s (bands at 498 k-points) on 4 vCPUs (AMD EPYC), summing to 31 s.", "Our DFT code, HSE06 single point with band energies (6 atoms, 240 k-points, bands at 5 k-points): 69 s on 16 vCPUs (AMD EPYC).", "Our DFT code, r²SCAN single point with band energies (6 atoms, 288 k-points, bands at 4 k-points): 8 s on 4 vCPUs (AMD EPYC).", "Our DFT code, r²SCAN DFPT Γ-point phonons, permittivity and Born charges with their ground state (6 atoms, 400 k-points, further k-points of its own for the field's response): 18 s on 16 vCPUs (AMD EPYC).", "pydefect, finite-size charge corrections, 8 runs: 2 to 4 s each on 4 vCPUs, summing to 23 s.", "Its runs, timed or not, include those on the perfect crystal, and the semilocal search for the defect's structures."]}}